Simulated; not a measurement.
{"formula": "Sr3CuSn3", "space_group": "C2/m", "property": "electric field gradients and quadrupole couplings", "method": {"name": "r²SCAN", "program": "dft", "known_error": "In our tests on 74 crystals, 83 quadrupole couplings of various elements lay typically 10% from the measured ones, and within 25% four times in five, though small ones can be far off."}, "notes": ["The gradients are for atoms at rest. Vzz is the tensor's principal value of largest size. A coupling is the size of eQVzz/h, for the isotope's tabulated quadrupole moment Q (Stone, IAEA, INDC(NDS)-0833, 2021). A site's number counts its element's sites in the structure's order.", "Spin–orbit coupling is left out, which can move the gradients at and beside Sn. In our tests it moved some heavy elements' by next to nothing, and Bi's in Bi₂Se₃ by over half."], "caution": "Some of these results are doubtful; see the notes after them.", "structure": {"cell": {"a": 11.753, "b": 4.867, "c": 15.935, "beta": 110.83}, "sites": [["Sr", "4i", 0.0414, 0, 0.3874], ["Sr", "4i", 0.096, 0, 0.9184], ["Sr", "4i", 0.2494, 0, 0.2343], ["Cu", "4i", 0.2518, 0, 0.6014], ["Sn", "4i", 0.3597, 0, 0.4594], ["Sn", "4i", 0.386, 0, 0.9224], ["Sn", "4i", 0.4518, 0, 0.7592]], "relaxed_in": "r²SCAN", "starting_structure": "a calculated one from the Alexandria database"}, "values": {"sites": {"Sr1": {"Vzz_1e21_V_per_m2": 2.87, "asymmetry": 0.19, "isotope": "87Sr", "quadrupole_coupling_size_MHz": 21.2, "highest_NQR_line_MHz": 3.52}, "Sr2": {"Vzz_1e21_V_per_m2": -1.1, "asymmetry": 0.87, "isotope": "87Sr", "quadrupole_coupling_size_MHz": 8.09, "highest_NQR_line_MHz": 1.26}, "Sr3": {"Vzz_1e21_V_per_m2": 2.07, "asymmetry": 0.67, "isotope": "87Sr", "quadrupole_coupling_size_MHz": 15.3, "highest_NQR_line_MHz": 2.45}, "Cu": {"Vzz_1e21_V_per_m2": 2.06, "asymmetry": 0.44, "Vzz_axis": "at 83° to its shortest bond (to Sn)", "isotope": "63Cu", "quadrupole_coupling_size_MHz": 10.9, "highest_NQR_line_MHz": 5.64}, "Sn1": {"Vzz_1e21_V_per_m2": 16.2, "asymmetry": 0.06}, "Sn2": {"Vzz_1e21_V_per_m2": 15.1, "asymmetry": 0.98}, "Sn3": {"Vzz_1e21_V_per_m2": 19.3, "asymmetry": 0.22}}}, "ground_state": {"method": "r²SCAN", "program": "dft", "energy_above_hull_meV_per_atom": 43, "magnetic_order": "none"}, "notes_on_the_results": {"notes": ["By Löwdin's projections, Cu's d orbitals hold 9.76 electrons, and dxy + dx²−y² − (dxz + dyz)/2 − dz² is −0.01, with z along the axis of Vzz. These counts move charge from anions to cations, so they compare only between sites with like neighbours, and to about 0.03 electron. A positive imbalance makes Vzz more positive, but uneven p orbitals, which aren't counted, often outweigh it.", "At Sr1, Sr2, Sr3, Sn1, Sn2 and Sn3, a coarser mesh of k-points may change the gradient by up to a quarter, or by 0.04 × 10²¹ V/m² where it is small.", "Where the asymmetry is near 1, Vzz's sign and axis say little."]}, "run_times": {"this_property": ["r²SCAN single point with electric field gradients, 2 runs (14 atoms): 20 s (240 k-points) and 31 s (432 k-points) on 16 vCPUs (AMD EPYC).", "r²SCAN single point (14 atoms, 240 k-points): 23 s on 16 vCPUs (AMD EPYC).", "Together these used 20 vCPU-minutes."]}}